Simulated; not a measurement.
{"formula": "Cs4AuSF", "space_group": "I4mm", "property": "electric field gradients and quadrupole couplings", "method": {"name": "r²SCAN+rVV10", "program": "dft", "known_error": "These runs use's own PAW data, which differ from the ground state's."}, "notes": ["The gradients are for atoms at rest. Vzz is the tensor's principal value of largest size. A coupling is the size of eQVzz/h, for the isotope's tabulated quadrupole moment Q (Stone, IAEA, INDC(NDS)-0833, 2021). A site's number counts its element's sites in the structure's order.", "Spin–orbit coupling is left out, which can move the gradients at and beside Au. In our tests it moved some heavy elements' by next to nothing, and Bi's in Bi₂Se₃ by over half.", "The remaining notes are on the crystal's structure and ground state.", "In our tests on compounds of Rh, Ir, Pd, Pt or Au with oxygen or a halogen, the gap in r²SCAN+rVV10 was typically 30 to 50% narrower than HSE06's, which may itself be too wide."], "structure": {"cell": {"a": 5.408, "c": 18.303}, "sites": [["Cs", "2a", 0, 0, 0], ["Cs", "2a", 0, 0, 0.3542], ["Cs", "4b", 0, 0.5, 0.1606], ["Au", "2a", 0, 0, 0.807], ["S", "2a", 0, 0, 0.5389], ["F", "2a", 0, 0, 0.1965]], "relaxed_in": "r²SCAN+rVV10", "starting_structure": "a calculated one from the Alexandria database"}, "values": {"sites": {"Cs1": {"Vzz_1e21_V_per_m2": 7.15, "asymmetry": 0.0, "isotope": "133Cs", "quadrupole_coupling_size_MHz": 0.593, "highest_NQR_line_MHz": 0.127}, "Cs2": {"Vzz_1e21_V_per_m2": -18.0, "asymmetry": 0.0, "isotope": "133Cs", "quadrupole_coupling_size_MHz": 1.49, "highest_NQR_line_MHz": 0.32}, "Cs3": {"Vzz_1e21_V_per_m2": -8.65, "asymmetry": 0.25, "isotope": "133Cs", "quadrupole_coupling_size_MHz": 0.717, "highest_NQR_line_MHz": 0.153}, "Au": {"Vzz_1e21_V_per_m2": 0.052, "asymmetry": 0.0, "Vzz_axis": "along c (towards a neighbouring Cs)", "isotope": "197Au", "quadrupole_coupling_size_MHz": 0.688, "highest_NQR_line_MHz": 0.344}, "S": {"Vzz_1e21_V_per_m2": -1.77, "asymmetry": 0.0, "isotope": "33S", "quadrupole_coupling_size_MHz": 2.97, "highest_NQR_line_MHz": 1.49}, "F": {"Vzz_1e21_V_per_m2": 1.38, "asymmetry": 0.0}}}, "ground_state": {"method": "r²SCAN+rVV10", "program": "dft", "energy_above_hull_meV_per_atom": 50, "magnetic_order": "none"}, "notes_on_the_results": {"notes": ["By Löwdin's projections in the DFT code, Au's d orbitals hold 9.84 electrons, and dxy + dx²−y² − (dxz + dyz)/2 − dz² is +0.01, with z along the axis of Vzz. These counts move charge from anions to cations, so they compare only between sites with like neighbours, and to about 0.03 electron. A positive imbalance makes Vzz more positive, but uneven p orbitals, which aren't counted, often outweigh it.", "The gradient at Au is less sure than the known error says. Those of linear gold(I) were 11 to 38% too small, and those of square-planar gold(III) up to 1.9 mm/s off, most of all where the measured one is near zero."]}, "run_times": {"this_property": ["r²SCAN+rVV10 single point with electric field gradients (7 atoms, 147 k-points): 13 s on 4 vCPUs (Intel Xeon).", "r²SCAN+rVV10 single point (7 atoms, 147 k-points): 25 s on 4 vCPUs (Intel Xeon).", "Together these used 2.5 vCPU-minutes."]}}